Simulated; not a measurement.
{"formula": "CdCr2O4", "space_group": "Fd-3m", "property": "the electronic and static permittivities, Born charges and optical vibrations at Γ", "method": {"name": "the dielectric response, starting from the crystal as relaxed in HSEsol", "program": "our DFT code", "run_in": "HSEsol", "as_run": ["Our DFT code calculated the response to a field and the vibrations at Γ by perturbation theory in HSEsol, for the relaxed crystal, in its magnetic order and averaged over that order's domains. The force constants come from a coarser k-mesh than usual, on which soft polar vibrations come out too soft."], "by_quantity": ["birefringence: HSEsol, of the electrons alone, at long wavelengths; in size", "refractive index: HSEsol, of the electrons alone, at long wavelengths"], "in_general": "Perturbation theory gives the electronic permittivity and, except in most magnets, the Born charges. Where it can't take the ground state's functional, another stands in. Harmonic vibrations give the ions' part. Against measurements, r²SCAN's electronic permittivity was typically 5% off (HSE06's 2%), at worst 31% high or 66% low, and the top frequency 3%. Across 120 crystals, r²SCAN's static permittivity was typically 4% off below 20, and 21% above. Our DFT code gives the electrons' response and force constants. A repeat uses VASP. Our own scripts take slopes where runs give only forces or Berry phases, impose symmetry and sum rules, find the modes, and apply Gonze and Lee's formulas."}, "notes": ["Our DFT code calculated the response to a field and the vibrations at Γ by perturbation theory in HSEsol, for the relaxed crystal, in its magnetic order and averaged over that order's domains. The force constants come from a coarser k-mesh than usual, on which soft polar vibrations come out too soft."], "structure": {"origin_choice": 2, "cell": {"a": 8.522}, "sites": [["Cd", "8a", 0.125, 0.125, 0.125], ["Cr", "16d", 0.5, 0.5, 0.5], ["O", "32e", 0.2686, 0.2686, 0.2686]], "relaxed_in": "HSEsol", "starting_structure": "a measured one from the Crystallography Open Database"}, "values": {"electronic_permittivity": 4.51, "static_permittivity": 9.5, "refractive_index": 2.125, "birefringence": 0, "lowest_optical_vibration_at_Γ_in_cm⁻¹": 137, "highest_vibration_at_Γ_without_the_longitudinal_shift_in_cm⁻¹": 719, "highest_vibration_at_Γ_with_the_longitudinal_shift_in_cm⁻¹": 719}, "notes_on_the_results": {"notes": ["Electronic permittivity ε∞, with the ions held: 4.51. Well below the gap and above the vibrations, the mean gives a refractive index of 2.125.", "Born charges in e, as means over directions: Cd +2.36, Cr +3.08 (principal values +2.38, +2.38 and +4.49), O −2.13.", "Static permittivity, with the ions free and the cell held: 9.55. Of the 5.03 that the ions add to the mean, 3.11 comes from the vibration at 476 cm⁻¹ (kinetic energy 67% O and 32% Cr), 0.80 from that at 158 cm⁻¹ (52% Cd, 31% Cr and 17% O) and 0.60 from that at 378 cm⁻¹ (84% Cr). The polar vibrations' mean frequency, weighted by what each adds and taken over inverse squares, is 314 cm⁻¹.", "Optical vibrations at Γ, without the longitudinal shift, in cm⁻¹: 137 (×3), 158* (×3), 207 (×3), 320 (×2), 378* (×3), 419 (×3), 438 (×3), 461 (×2), 476* (×3), 478 (×2), 478, 513 (×3), 619 (×3), 620* (×3), 686, 719. Those marked * are infrared-active. The lowest one's kinetic energy is 97% Cd, and the highest one's 100% O. With the field that a long polar wave brings, the polar vibrations reach 710 cm⁻¹ at most, so the highest frequency is still the 719 of one that isn't polar."]}, "run_times": {"this_calculation": ["Our DFT code, HSEsol DFPT Γ-point phonons with their ground state (28 atoms, 18 k-points, spin-polarised): 66 min on 32 vCPUs (Intel Xeon).", "Our DFT code, HSEsol single point (28 atoms, 3×3×3 k-mesh, spin-polarised): 4.7 min on 16 vCPUs (Intel Xeon).", "Our DFT code, HSEsol DFPT permittivity and Born charges with their ground state (28 atoms, 3×3×3 k-mesh, spin-polarised): 14 min on 32 vCPUs (Intel Xeon).", "Together these used 44 vCPU-hours."]}}